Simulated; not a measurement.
{"formula": "Sc2Nb3Ge4", "space_group": "P2_1/c", "property": "orbital make-up of the electronic states", "method": {"name": "r²SCAN, with Löwdin's projections of the states", "program": "our DFT code", "known_error": "In our tests on 61 crystals, our DFT code and VASP agreed within 0.05 eV on a centre and 1 point on a share nine times in ten, but another choice of orbitals often changes a share by 10 to 60% of itself, and typically moves a centre by 0.1 eV, or by 0.3 for an early metal's d and 0.7 for a metal's p."}, "notes": ["Our DFT code projects the states on free atoms' orbitals, made orthogonal by Löwdin's method, and our own script averages over energy, so counts and shares are approximate.", "A shell's centre is the mean energy of the middle 80% of its filled states, over all its element's atoms, and its marks are the means around their 10% and 90% points. Its count includes its share of the bonds, so a formally empty shell has one too.", "Energies are from the Fermi level, and states are counted down to −17 eV. A shell may have gaps between its marks, so its centre is a mean and needn't be a level. Weight in a distant band can pull a mark far out, and the centre too.", "Densities of states are of both spins, and are converged to about 5%, except beside narrow peaks and in dips. Those at the Fermi level are averaged over about 0.1 eV, so beside a steep edge they take in its tail.", "The rest of the states lies in shells that aren't named, such as most elements' outer s, or in no orbital, as between the atoms. Most metals' empty p shells aren't projected on, so their neighbours' counts and shares take in part of that weight.", "The d shell of Sc is wide enough to take in part of the neighbours' states, so its weight in the filled states and at the Fermi level can be too high."], "caution": "The crystal's structure or ground state is in some doubt; see the notes after the results.", "values": {"filled_shells": {"Sc 3d": {"electrons_per_atom": 1.9, "centre_eV": -1.84, "lower_mark_eV": -6.0, "upper_mark_eV": -0.3}, "Nb 4d": {"electrons_per_atom": 4.4, "centre_eV": -2.24, "lower_mark_eV": -6.0, "upper_mark_eV": -0.5}, "Ge 4s": {"electrons_per_atom": 1.3, "centre_eV": -9.16, "lower_mark_eV": -10.7, "upper_mark_eV": -6.2}, "Ge 4p": {"electrons_per_atom": 3.0, "centre_eV": -3.17, "lower_mark_eV": -5.7, "upper_mark_eV": -1.4}}, "states_at_the_fermi_level_per_eV_per_atom": 0.43, "mean_states_per_eV_per_atom_in_ranges_from_the_fermi_level": {"−1.5 to 0 eV": 0.63, "−0.3 to 0 eV": 0.52, "0 to 0.3 eV": 0.35, "0 to 1.5 eV": 0.43}, "shares_at_the_fermi_level_percent": {"Nb 4d": 59, "Sc 3d": 25, "Ge 4p": 11, "Ge 4s": 1, "the rest": 4}, "states_at_the_fermi_level_per_eV_per_atom_of_its_element": {"Sc 3d": 0.49, "Nb 4d": 0.76, "Ge 4s": 0.006, "Ge 4p": 0.11}}, "structure": {"cell": {"a": 7.014, "b": 7.02, "c": 6.842, "beta": 109.53}, "sites": [["Sc", "4e", 0.3137, 0.1725, 0.4426], ["Nb", "2a", 0, 0, 0], ["Nb", "4e", 0.2464, 0.6792, 0.2553], ["Ge", "4e", 0.0179, 0.1317, 0.635], ["Ge", "4e", 0.4195, 0.5303, 0.6496]], "relaxed_in": "r²SCAN", "starting_structure": "a calculated one from the Alexandria database"}, "ground_state": {"method": "r²SCAN", "program": "our DFT code", "energy_above_hull_meV_per_atom": 8, "magnetic_order": "none"}, "notes_on_the_results": {"notes": ["Within 1.5 eV of the Fermi level the density of states, per eV and atom and averaged over about 0.1 eV, is highest (0.79) at the upper end of that range. Within 1.5 eV of the Fermi level it is lowest (0.11) at +0.40 eV.", "The remaining notes are on the crystal's structure and ground state.", "The crystal lies 8 meV per atom above another structure of this formula, one from the Materials Project in space group Pnma."]}, "run_times": {"this_property": ["Our DFT code, r²SCAN single point with density of states (18 atoms, 180 k-points, 10×10×10 k-mesh for the density of states): 71 s on 16 vCPUs (AMD EPYC)."]}}